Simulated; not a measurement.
{"formula": "SrGe(PO4)2", "space_group": "C2/c", "property": "Bader charges", "method": {"name": "r²SCAN, with Bader's analysis of the density", "program": "our DFT code", "known_error": "In our tests on over 100 crystals, our DFT code's and VASP's mean charges of an element differed by 0.01 e in the median, and by about 0.3 e at most, in perchlorates, where our DFT code's match a calculation with all the electrons."}, "notes": ["Sites are numbered by element in the order of the structure's list, and are given only where an element's atoms differ by 0.05 e or more.", "A Bader charge is not an oxidation state: in a salt it's usually smaller, and in an alloy it also counts how the atoms share the space.", "Our own script averages the atoms' charges, and gives any maximum of the density on a bond between two like atoms of a non-metal or metalloid to those atoms.", "The remaining notes are on the crystal's structure and ground state.", "The gap in r²SCAN is typically 20 to 30% too narrow, by our tests."], "structure": {"cell": {"a": 16.241, "b": 5.077, "c": 7.897, "beta": 115.29}, "sites": [["Sr", "4e", 0, 0.6978, 0.25], ["Ge", "4c", 0.25, 0.25, 0], ["P", "8f", 0.1473, 0.2411, 0.2631], ["O", "8f", 0.0524, 0.2733, 0.1098], ["O", "8f", 0.1505, 0.022, 0.8683], ["O", "8f", 0.1646, 0.4722, 0.4042], ["O", "8f", 0.2251, 0.2344, 0.2043]], "relaxed_in": "r²SCAN", "starting_structure": "a measured one from the Crystallography Open Database"}, "values": {"mean_charges_e": {"Sr": 1.72, "Ge": 2.7, "P": 3.89, "O": -1.53}, "charges_of_unlike_sites_e": {"O1": -1.58, "O2": -1.51, "O3": -1.51, "O4": -1.5}, "mean_basin_volumes_Å3": {"Sr": 17.4, "Ge": 5.7, "P": 2.8, "O": 14.7}}, "ground_state": {"method": "r²SCAN", "program": "our DFT code", "energy_above_hull_meV_per_atom": 0, "magnetic_order": "none"}, "run_times": {"this_property": ["Our DFT code, r²SCAN single point with Bader charges (24 atoms, 135 k-points): 13 s on 16 vCPUs (AMD EPYC)."]}}